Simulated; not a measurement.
{"formula": "Rb5O2F", "space_group": "Cmcm", "property": "electric field gradients and quadrupole couplings", "method": {"name": "r²SCAN+rVV10", "program": "dft", "known_error": "In our tests on 74 crystals, 83 quadrupole couplings of various elements lay typically 10% from the measured ones, and within 25% four times in five, though small ones can be far off."}, "notes": ["The gradients are for atoms at rest. Vzz is the tensor's principal value of largest size. A coupling is the size of eQVzz/h, for the isotope's tabulated quadrupole moment Q (Stone, IAEA, INDC(NDS)-0833, 2021). A site's number counts its element's sites in the structure's order."], "caution": "Some of these results are doubtful; see the notes after them.", "values": {"sites": {"Rb1": {"Vzz_1e21_V_per_m2": -8.9, "asymmetry": 0.6, "Vzz_axis": "along c", "isotope": "87Rb", "quadrupole_coupling_size_MHz": 28.7, "highest_NQR_line_MHz": 15.2}, "Rb2": {"Vzz_1e21_V_per_m2": 12.5, "asymmetry": 0.82, "Vzz_axis": "along a", "isotope": "87Rb", "quadrupole_coupling_size_MHz": 40.3, "highest_NQR_line_MHz": 22.3}, "Rb3": {"Vzz_1e21_V_per_m2": -9.48, "asymmetry": 0.61, "Vzz_axis": "along a", "isotope": "87Rb", "quadrupole_coupling_size_MHz": 30.6, "highest_NQR_line_MHz": 16.2}, "O": {"Vzz_1e21_V_per_m2": -0.69, "asymmetry": 0.58, "isotope": "17O", "quadrupole_coupling_size_MHz": 0.427, "highest_NQR_line_MHz": 0.121}, "F": {"Vzz_1e21_V_per_m2": 0.81, "asymmetry": 0.84}}}, "structure": {"cell": {"a": 5.277, "b": 13.943, "c": 13.545}, "sites": [["Rb", "4c", 0, 0.221, 0.25], ["Rb", "8f", 0, 0.0493, 0.613], ["Rb", "8f", 0, 0.3004, 0.5675], ["O", "8f", 0, 0.1366, 0.0638], ["F", "4c", 0, 0.8006, 0.25]], "relaxed_in": "r²SCAN+rVV10", "starting_structure": "a calculated one from the Alexandria database"}, "ground_state": {"method": "r²SCAN+rVV10", "program": "dft", "energy_above_hull_meV_per_atom": 82, "magnetic_order": "none"}, "notes_on_the_results": {"notes": ["Where the asymmetry is near 1, Vzz's sign and axis say little.", "The remaining notes are on the crystal's structure and ground state.", "In r²SCAN+rVV10, a gap as narrow as this crystal's is often half the real one, or less."]}, "run_times": {"this_property": ["r²SCAN+rVV10 single point with electric field gradients (16 atoms, 80 k-points): 16 s on 16 vCPUs (Intel Xeon)."]}}